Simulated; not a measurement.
{"series": "Defects between the atoms in β-Si3N4, at a charge of 0, as scatterers of heat", "what_changes": "the guest", "about": "These values are gathered from the members' own records, and the series may have further members that aren't given here. A pair of members is compared in the methods that have both. The methods disagree on it if two put it in opposite orders, each by more than any stated margin, and it's otherwise too close to tell if one is within that margin. Signs are counted likewise. A percentage is null where the mean size is within the margin. Agreement between methods doesn't show that they're right.", "quantities": [{"quantity": "the thermal resistivity that 1e20 defects per cm³ add at 300 K, in m K/kW", "methods_and_checks": ["Each value is from VASP's force constants in that method, our T-matrix for one defect, and phono3py's Boltzmann equation, with our own sum over the three lowest branches. HSE06 and PBEsol take part of their force constants from r²SCAN, so the three aren't independent. Scattering by free carriers is left out, and for dopants that give them the measured added resistivity is typically four times r²SCAN's. For other impurities r²SCAN's is typically off by a factor of 1.6, either way. Both missed our pass mark of 1.5. Defects nearly always lower the conductivity, so the tally of signs says little here."], "members": [{"member": "O", "note": "Our conductivity of pure β-Si3N4 is 1.5 to 2 times the measured one.", "r²SCAN": 2.4, "HSE06": 2.46, "PBEsol": 2.97}, {"member": "Fe", "note": "It's rough in r²SCAN and PBEsol, for a reason that its own record gives. Our conductivity of pure β-Si3N4 is 1.5 to 2 times the measured one.", "r²SCAN": 2.76, "HSE06": 3.0, "PBEsol": 3.89}, {"member": "Zn", "note": "It's rough in every method, for a reason that its own record gives. Our conductivity of pure β-Si3N4 is 1.5 to 2 times the measured one.", "r²SCAN": 3.6, "HSE06": 3.62, "PBEsol": 4.28}, {"member": "Pt", "note": "Our conductivity of pure β-Si3N4 is 1.5 to 2 times the measured one.", "r²SCAN": 4.59, "HSE06": 4.38, "PBEsol": 5.76}], "agreement": {"all methods": {"on_each_member's_sign": {"agree": 4, "disagree": 0}, "on_each_pair's_order": {"agree": 6, "disagree": 0}}, "HSE06 against r²SCAN": {"on_each_member's_sign": {"agree": 4, "disagree": 0}, "on_each_pair's_order": {"agree": 6, "disagree": 0}, "mean_difference": 0.0275, "mean_absolute_difference_as_percent_of_the_mean_size": 4.0, "mean_absolute_difference_in_changes_between_members_as_percent_of_their_mean_size": 18.8}, "PBEsol against r²SCAN": {"on_each_member's_sign": {"agree": 4, "disagree": 0}, "on_each_pair's_order": {"agree": 6, "disagree": 0}, "mean_difference": 0.888, "mean_absolute_difference_as_percent_of_the_mean_size": 26.6, "mean_absolute_difference_in_changes_between_members_as_percent_of_their_mean_size": 30.4}}}, {"quantity": "the fall in the conductivity, as a mean over directions, at 300 K with 1e20 defects per cm³, in per cent", "methods_and_checks": ["Each value is from VASP's force constants in that method, our T-matrix for one defect, and phono3py's Boltzmann equation, with our own sum over the three lowest branches. HSE06 and PBEsol take part of their force constants from r²SCAN, so the three aren't independent. Scattering by free carriers is left out, and for dopants that give them the measured added resistivity is typically four times r²SCAN's. For other impurities r²SCAN's is typically off by a factor of 1.6, either way. Both missed our pass mark of 1.5. Defects nearly always lower the conductivity, so the tally of signs says little here."], "members": [{"member": "O", "note": "Our conductivity of pure β-Si3N4 is 1.5 to 2 times the measured one.", "r²SCAN": 33.3, "HSE06": 33.8, "PBEsol": 32.9}, {"member": "Fe", "note": "It's rough in r²SCAN and PBEsol, for a reason that its own record gives. Our conductivity of pure β-Si3N4 is 1.5 to 2 times the measured one.", "r²SCAN": 36.5, "HSE06": 38.3, "PBEsol": 39.1}, {"member": "Zn", "note": "It's rough in every method, for a reason that its own record gives. Our conductivity of pure β-Si3N4 is 1.5 to 2 times the measured one.", "r²SCAN": 42.8, "HSE06": 42.8, "PBEsol": 41.3}, {"member": "Pt", "note": "Our conductivity of pure β-Si3N4 is 1.5 to 2 times the measured one.", "r²SCAN": 48.8, "HSE06": 47.6, "PBEsol": 48.7}], "agreement": {"margin": 1.0, "all methods": {"on_each_member's_sign": {"agree": 4, "disagree": 0}, "on_each_pair's_order": {"agree": 6, "disagree": 0}}, "HSE06 against r²SCAN": {"on_each_member's_sign": {"agree": 4, "disagree": 0}, "on_each_pair's_order": {"agree": 6, "disagree": 0}, "mean_difference": 0.275, "mean_absolute_difference_as_percent_of_the_mean_size": 2.2, "mean_absolute_difference_in_changes_between_members_as_percent_of_their_mean_size": 18.0}, "PBEsol against r²SCAN": {"on_each_member's_sign": {"agree": 4, "disagree": 0}, "on_each_pair's_order": {"agree": 6, "disagree": 0}, "mean_difference": 0.15, "mean_absolute_difference_as_percent_of_the_mean_size": 2.9, "mean_absolute_difference_in_changes_between_members_as_percent_of_their_mean_size": 23.9}}}]}